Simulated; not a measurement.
{"material": "amorphous SiO₂/largely crystalline HfO₂ with an oxide layer of 75% La and 25% Tl", "family": "dipole layers between amorphous silica and largely crystalline hafnia", "design": {"dopant": "Tl", "codopant": "La", "share": 75}, "added_cations_1e14_per_cm2": {"La": 5.44, "Tl": 1.81}, "method": "Learned potentials made this structure. NEP89 quenched the two films, and PET-MAD relaxed them, and then, with every mass set to 25 u, melted the middle of the stack at 5000 K, held it at 3200 K for 4.5 ps, cooled it to 1400 K in 9 ps and then to 100 K, and relaxed it. r²SCAN at 500 eV (PAW, Γ point, dipole correction) then relaxed it for up to 12 steps, towards 0.12 eV/Å. Atoms tagged 0 stayed where the potentials put them, and those tagged 2 moved as one body. The undoped stacks' and crystalline oxides' values were calculated beforehand in the DFT code, with the same PAW files. A threshold shift is the vacuum step of a blank, which is the same stack with a layer of HfO₂, less this stack's.", "check_against_measurements": "This method missed its check: for six elements, differences between mean shifts were 0.32 V off, where 0.25 was allowed and predicting no change gives 0.44. That supports a large change's direction, and not its size. The other quantities are unchecked. No measured shift was compared for Tl.", "limits": "There is no silicon channel, gate metal or fixed charge, and the layer was put at the interface by hand. The potentials have no explicit long-range electrostatics. PET-MAD's energies favour large dipoles more than r²SCAN's do, so it probably exaggerates differences between layers. The slab's free faces can set its gap. The melt's height is fixed by an assumed volume for each oxide, which the added thickness mostly repeats.", "note": "This is one small glass. Its step scatters from glass to glass by 0.6 to 1.2 V, depending on the layer, so only the mean of many is a prediction. A state's shares are as the DFT code divides it among the atoms, and another division would give other shares.", "zero_of_the_shifts": "The blank only adds HfO₂ to HfO₂, which should shift nothing, yet its vacuum step lies 0.26 ± 0.05 V from that of the stack with no layer, for an unknown cause. So the zero of these shifts is unsure by about that much, and those from the blank were mostly more negative than the measured ones.", "threshold_shift_of_all_cells_V": {"mean": -0.825, "standard_error": 0.069, "cells": 127, "mean_from_the_stack_with_no_layer": -0.556}, "r2SCAN": {"vacuum_step_hafnia_less_silica_eV": -0.673, "slab_gap_eV": 3.68, "highest_filled_state_shares": {"O": 0.72, "Si": 0.0, "Hf": 0.03, "Tl": 0.23, "La": 0.02}, "lowest_empty_state_shares": {"O": 0.36, "Si": 0.01, "Hf": 0.02, "Tl": 0.39, "La": 0.22}, "threshold_shift_V": -1.271, "largest_force_left_eV_per_angstrom": 0.053, "dopants": {"La": {"effective_coordination_number": 5.53, "oxygen_bond_angstrom": 2.436, "share_of_its_oxygens_on_Si": 0.27, "share_of_its_oxygens_on_Hf": 0.68}, "Tl": {"effective_coordination_number": 3.22, "oxygen_bond_angstrom": 2.619, "share_of_its_oxygens_on_Si": 0.57, "share_of_its_oxygens_on_Hf": 0.43}}, "Si_O_Si_bridges": 45, "oxygens_on_one_Si": 6, "O_O_bonds": 0}, "structure_from_the_learned_potentials": {"cell_angstrom": [10.5, 10.5, 30.0], "elements": "O O O O O Si Si O Si Si Si Si O O O O O O Si O O O Si O Si Si O Si Si O O O O O O Si O O O O Si O O O O Si Si Si O O O Si Si Si O O O O O O O Si O O O Si O O Si Si O O Hf Hf O Hf Hf O Hf O O O O O Hf O O O O Hf O O Hf Hf Hf Hf Hf O Hf O O Hf Hf O O O O O O O O Hf O O Hf O Hf O O O O O Hf O O Hf O O O O O Hf O O O O Hf O Hf O O O Hf O O Tl La O La Tl O La O O O O La La O O La O", "tags": "111000101010110100111100010011000101110011101011010100111101110001110000212121122211121111122121111122212111222222222221211111122122211121121222111111111111111111", "positions_angstrom": [[7.572, 1.068, 9.903], [1.23, 7.879, 9.941], [8.722, 9.554, 10.904], [3.056, 2.138, 5.579], [9.836, 2.84, 7.872], [6.588, 8.017, 8.829], [9.034, 8.06, 11.474], [6.633, 6.939, 7.624], [2.766, 8.238, 9.633], [5.746, 5.693, 7.136], [5.984, 4.025, 12.751], [9.728, 3.36, 6.318], [6.918, 2.831, 12.021], [2.823, 2.569, 14.756], [7.892, 8.933, 8.674], [2.0, 2.488, 12.158], [4.562, 0.267, 6.746], [6.863, 2.815, 7.812], [6.412, 6.985, 11.812], [0.25, 0.489, 12.599], [6.733, 4.392, 14.097], [6.417, 7.34, 10.253], [1.737, 2.535, 6.413], [1.404, 1.349, 7.489], [3.181, 6.99, 6.992], [0.398, 6.496, 10.158], [0.522, 5.616, 8.821], [4.098, 9.515, 7.613], [0.328, 9.508, 13.419], [2.408, 0.11, 11.285], [2.936, 9.624, 8.765], [5.341, 8.984, 8.502], [10.031, 4.957, 6.443], [10.195, 9.458, 14.873], [1.696, 6.51, 6.591], [1.257, 1.222, 11.487], [3.447, 8.351, 11.135], [1.917, 9.065, 13.407], [3.284, 7.019, 8.627], [5.412, 4.876, 8.498], [5.757, 9.779, 12.993], [0.544, 1.574, 10.055], [7.944, 7.2, 12.372], [1.871, 3.975, 7.181], [4.482, 3.391, 12.859], [6.883, 3.196, 6.217], [0.732, 5.251, 13.122], [2.905, 3.252, 13.306], [3.531, 8.483, 6.49], [0.41, 6.337, 14.302], [0.426, 2.668, 5.457], [2.999, 9.466, 12.26], [5.512, 3.273, 8.612], [0.095, 1.511, 8.444], [9.374, 7.031, 10.279], [10.218, 8.343, 12.483], [0.77, 5.755, 11.545], [10.064, 4.155, 13.392], [6.562, 4.777, 6.088], [6.034, 0.326, 11.757], [9.206, 7.064, 16.537], [8.422, 10.252, 9.448], [9.449, 0.382, 8.347], [4.343, 6.039, 6.412], [8.344, 2.953, 5.609], [6.483, 1.661, 10.944], [5.443, 2.548, 10.057], [5.681, 8.18, 12.617], [0.892, 5.282, 7.283], [4.426, 1.811, 6.37], [4.299, 2.592, 7.793], [5.72, 2.302, 5.522], [7.467, 1.821, 24.113], [0.431, 2.938, 20.408], [2.214, 0.677, 24.532], [0.528, 8.174, 20.32], [3.966, 1.827, 24.113], [6.944, 6.574, 19.589], [2.212, 0.411, 18.906], [2.211, 5.931, 24.54], [0.464, 3.08, 22.534], [9.214, 8.37, 24.482], [4.176, 1.456, 18.742], [9.302, 9.566, 20.86], [5.636, 5.287, 18.781], [5.719, 0.677, 24.536], [5.858, 10.167, 17.151], [0.387, 1.675, 18.699], [2.23, 4.255, 20.863], [7.413, 2.786, 20.487], [9.218, 1.7, 20.598], [0.462, 5.606, 22.726], [3.962, 7.081, 24.11], [4.015, 2.815, 20.382], [9.215, 9.738, 23.004], [7.746, 2.473, 17.155], [7.682, 8.183, 20.431], [5.714, 4.204, 20.807], [9.322, 0.32, 19.102], [9.353, 7.052, 20.466], [9.212, 5.929, 24.543], [0.464, 1.824, 24.113], [5.716, 9.742, 23.007], [2.182, 9.516, 20.859], [5.714, 5.933, 24.54], [2.229, 1.744, 20.45], [7.328, 3.847, 18.7], [2.084, 5.363, 16.96], [7.467, 0.356, 22.715], [5.714, 3.119, 24.487], [9.215, 3.115, 24.496], [2.213, 9.744, 23.004], [2.211, 8.372, 24.476], [0.463, 8.332, 22.523], [7.465, 7.078, 24.112], [0.463, 0.359, 22.718], [9.214, 4.488, 23.021], [7.474, 3.078, 22.534], [5.71, 8.373, 24.482], [5.7, 1.599, 20.731], [3.965, 8.333, 22.524], [0.615, 4.222, 18.843], [2.277, 5.517, 19.11], [0.748, 6.935, 18.606], [7.378, 1.346, 18.908], [5.631, 0.119, 19.099], [7.875, 9.254, 18.735], [7.469, 8.328, 22.526], [3.963, 5.605, 22.727], [2.159, 6.963, 20.658], [3.968, 0.359, 22.72], [5.714, 4.493, 23.018], [2.216, 3.118, 24.488], [3.766, 9.47, 18.867], [9.178, 4.192, 20.833], [5.727, 9.187, 20.699], [0.462, 7.08, 24.11], [6.184, 2.329, 16.095], [3.771, 8.198, 20.407], [9.213, 0.672, 24.534], [8.869, 0.761, 16.982], [7.466, 5.605, 22.726], [2.211, 4.491, 23.016], [3.966, 3.081, 22.531], [4.158, 10.055, 13.258], [4.446, 5.906, 15.466], [8.624, 5.446, 14.881], [4.13, 6.669, 19.104], [0.928, 7.493, 16.299], [8.794, 1.96, 13.837], [0.513, 9.588, 18.772], [7.879, 9.314, 16.254], [6.606, 10.047, 14.301], [6.203, 5.65, 16.962], [3.879, 4.107, 18.792], [2.31, 0.994, 16.981], [1.188, 3.124, 16.715], [4.406, 0.968, 15.87], [2.262, 4.736, 13.375], [5.872, 5.474, 11.948], [9.116, 5.601, 18.684], [9.192, 3.773, 16.491]]}, "structure_after_r2SCAN": {"cell_angstrom": [10.5, 10.5, 30.0], "elements": "O O O O O Si Si O Si Si Si Si O O O O O O Si O O O Si O Si Si O Si Si O O O O O O Si O O O O Si O O O O Si Si Si O O O Si Si Si O O O O O O O Si O O O Si O O Si Si O O Hf Hf O Hf Hf O Hf O O O O O Hf O O O O Hf O O Hf Hf Hf Hf Hf O Hf O O Hf Hf O O O O O O O O Hf O O Hf O Hf O O O O O Hf O O Hf O O O O O Hf O O O O Hf O Hf O O O Hf O O Tl La O La Tl O La O O O O La La O O La O", "tags": "111000101010110100111100010011000101110011101011010100111101110001110000212121122211121111122121111122212111222222222221211111122122211121121222111111111111111111", "positions_angstrom": [[7.572, 1.107, 9.841], [1.219, 7.935, 9.884], [8.671, 9.6, 10.903], [3.056, 2.138, 5.579], [9.836, 2.84, 7.872], [6.588, 8.017, 8.829], [9.05, 8.12, 11.462], [6.633, 6.939, 7.624], [2.771, 8.243, 9.622], [5.746, 5.693, 7.136], [6.089, 4.089, 12.673], [9.728, 3.36, 6.318], [6.995, 2.894, 11.91], [2.909, 2.638, 14.601], [7.892, 8.933, 8.674], [2.111, 2.61, 12.009], [4.562, 0.267, 6.746], [6.863, 2.815, 7.812], [6.45, 7.025, 11.806], [0.363, 0.592, 12.514], [6.912, 4.484, 13.957], [6.456, 7.356, 10.248], [1.737, 2.535, 6.413], [1.404, 1.349, 7.489], [3.181, 6.99, 6.992], [0.404, 6.548, 10.122], [0.522, 5.616, 8.821], [4.098, 9.515, 7.613], [0.412, 9.629, 13.323], [2.53, 0.199, 11.224], [2.936, 9.624, 8.765], [5.341, 8.984, 8.502], [10.031, 4.957, 6.443], [10.336, 9.622, 14.793], [1.696, 6.51, 6.591], [1.373, 1.31, 11.412], [3.468, 8.372, 11.105], [1.972, 9.125, 13.315], [3.284, 7.019, 8.627], [5.412, 4.876, 8.498], [5.81, 9.836, 12.94], [0.582, 1.62, 10.018], [7.984, 7.245, 12.373], [1.871, 3.975, 7.181], [4.6, 3.439, 12.792], [6.883, 3.196, 6.217], [0.835, 5.345, 13.056], [3.006, 3.353, 13.176], [3.531, 8.483, 6.49], [0.534, 6.477, 14.18], [0.426, 2.668, 5.457], [3.071, 9.532, 12.2], [5.512, 3.273, 8.612], [0.095, 1.511, 8.444], [9.385, 7.087, 10.268], [10.246, 8.46, 12.432], [0.841, 5.826, 11.48], [10.175, 4.261, 13.339], [6.562, 4.777, 6.088], [6.04, 0.37, 11.691], [9.433, 7.285, 16.418], [8.4, 10.269, 9.43], [9.449, 0.382, 8.347], [4.343, 6.039, 6.412], [8.344, 2.953, 5.609], [6.501, 1.699, 10.9], [5.416, 2.552, 10.045], [5.724, 8.239, 12.575], [0.892, 5.282, 7.283], [4.426, 1.811, 6.37], [4.299, 2.592, 7.793], [5.72, 2.302, 5.522], [7.86, 2.085, 23.868], [0.818, 3.173, 20.182], [2.608, 0.942, 24.288], [0.906, 8.409, 20.094], [4.36, 2.092, 23.868], [7.317, 6.829, 19.338], [2.582, 0.624, 18.732], [2.604, 6.195, 24.296], [0.857, 3.345, 22.289], [9.608, 8.635, 24.237], [4.522, 1.7, 18.522], [9.68, 9.819, 20.622], [6.023, 5.538, 18.522], [6.112, 0.941, 24.291], [6.198, 10.433, 16.986], [0.776, 1.892, 18.498], [2.636, 4.513, 20.611], [7.78, 3.029, 20.268], [9.596, 1.954, 20.361], [0.855, 5.87, 22.481], [4.355, 7.345, 23.865], [4.383, 3.087, 20.147], [9.608, 10.003, 22.759], [8.047, 2.674, 16.973], [8.058, 8.426, 20.2], [6.09, 4.476, 20.563], [9.697, 0.558, 18.879], [9.728, 7.306, 20.266], [9.605, 6.193, 24.298], [0.857, 2.088, 23.868], [6.109, 10.006, 22.763], [2.568, 9.761, 20.612], [6.107, 6.197, 24.295], [2.608, 1.998, 20.245], [7.664, 4.08, 18.481], [2.459, 5.6, 16.717], [7.86, 0.62, 22.47], [6.107, 3.383, 24.243], [9.608, 3.38, 24.251], [2.607, 10.009, 22.759], [2.604, 8.636, 24.231], [0.856, 8.596, 22.278], [7.858, 7.342, 23.868], [0.856, 0.623, 22.473], [9.607, 4.752, 22.776], [7.867, 3.343, 22.289], [6.104, 8.638, 24.237], [6.058, 1.861, 20.522], [4.358, 8.597, 22.279], [1.015, 4.438, 18.606], [2.668, 5.753, 18.853], [1.106, 7.153, 18.388], [7.738, 1.572, 18.727], [5.98, 0.379, 18.921], [8.245, 9.502, 18.519], [7.862, 8.592, 22.281], [4.356, 5.869, 22.482], [2.548, 7.207, 20.404], [4.361, 0.623, 22.475], [6.107, 4.757, 22.773], [2.609, 3.383, 24.243], [4.147, 9.7, 18.642], [9.566, 4.441, 20.595], [6.11, 9.435, 20.477], [0.856, 7.344, 23.865], [6.494, 2.566, 15.904], [4.159, 8.426, 20.168], [9.606, 0.936, 24.289], [9.225, 1.014, 16.785], [7.859, 5.869, 22.482], [2.604, 4.756, 22.772], [4.359, 3.345, 22.286], [4.216, 10.102, 13.217], [4.63, 6.139, 15.34], [8.696, 5.653, 14.841], [4.519, 6.915, 18.843], [1.163, 7.677, 16.099], [8.915, 2.161, 13.69], [0.88, 9.81, 18.548], [8.169, 9.509, 16.106], [6.685, 10.144, 14.211], [6.598, 5.882, 16.679], [4.28, 4.355, 18.532], [2.636, 1.128, 16.791], [1.428, 3.248, 16.505], [4.706, 1.182, 15.724], [2.379, 4.842, 13.274], [5.888, 5.527, 11.883], [9.492, 5.807, 18.522], [9.484, 3.985, 16.335]]}, "run_times": ["melt and quench of 2 cells with the learned potential PET-MAD, 64 runs (162 atoms): 4,202 to 8,250 s each on 4 vCPUs (AMD EPYC).", "r²SCAN relaxation, 127 runs (162 atoms): 141 to 1,299 s each on 16 vCPUs (AMD EPYC, Intel Xeon).", "HSE06 single point, 4 runs (162 atoms): 503 to 770 s each on 16 vCPUs (AMD EPYC, Intel Xeon)."]}